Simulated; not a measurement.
{"formula": "CuMg2F6", "space_group": "P4_2/mnm", "property": "electric field gradients and quadrupole couplings", "method": {"name": "r²SCAN+U (U = 3 eV on Cu)", "program": "dft", "known_error": "In our tests on 74 crystals, none a known magnet or with a U, 83 quadrupole couplings lay typically 10% from the measured ones, but small ones can be far off, and in four salts with nearly degenerate d orbitals Fe's Mössbauer splittings were mostly 1.6 to 3 times too large."}, "notes": ["The gradients are for atoms at rest. Vzz is the tensor's principal value of largest size. A coupling is the size of eQVzz/h, for the isotope's tabulated quadrupole moment Q (Stone, IAEA, INDC(NDS)-0833, 2021). A site's number counts its element's sites in the structure's order.", "The gradients are those of the magnetic state, whose order, uneven filling of the orbitals or slight distortion can give a site a gradient or an asymmetry that the structure's symmetry forbids. Where it makes a site's atoms differ, the largest is given. An NQR line leaves out the hyperfine field of that order, which would split it.", "The remaining notes are on the crystal's structure and ground state.", "In our tests on five chlorides and bromides, the gap in r²SCAN with a U was up to 1.5 eV too narrow. We have tested no fluoride, whose gap may be several eV too narrow.", "r²SCAN+U can choose the wrong magnetic order, or give one to a crystal that really has none."], "caution": "Some of these results are doubtful; see the notes after them.", "structure": {"cell": {"a": 4.586, "c": 9.368}, "sites": [["Cu", "2a", 0, 0, 0], ["Mg", "4e", 0, 0, 0.3319], ["F", "4f", 0.2987, 0.2987, 0], ["F", "8j", 0.2996, 0.2996, 0.3284]], "relaxed_in": "r²SCAN+U (U = 3 eV on Cu)", "starting_structure": "a calculated one from the Alexandria database"}, "values": {"sites": {"Cu": {"Vzz_1e21_V_per_m2": 31.8, "asymmetry": 0.2, "Vzz_axis": "at right angles to c (towards a neighbouring F)", "isotope": "63Cu", "quadrupole_coupling_size_MHz": 169, "highest_NQR_line_MHz": 85.2}, "Mg": {"Vzz_1e21_V_per_m2": -1.13, "asymmetry": 0.81, "isotope": "25Mg", "quadrupole_coupling_size_MHz": 5.46, "highest_NQR_line_MHz": 1.49}, "F1": {"Vzz_1e21_V_per_m2": 8.49, "asymmetry": 0.76}, "F2": {"Vzz_1e21_V_per_m2": -5.77, "asymmetry": 0.39}}}, "ground_state": {"method": "r²SCAN+U", "program": "dft", "energy_above_hull_meV_per_atom": 16, "magnetic_order": "antiferromagnetic"}, "notes_on_the_results": {"notes": ["By Löwdin's projections, Cu's d orbitals hold 9.12 electrons, and dxy + dx²−y² − (dxz + dyz)/2 − dz² is +0.82, with z along the axis of Vzz. These counts move charge from anions to cations, so they compare only between sites with like neighbours, and to about 0.03 electron. A positive imbalance makes Vzz more positive, but uneven p orbitals, which aren't counted, often outweigh it.", "Where the asymmetry is near 1, Vzz's sign and axis say little.", "The remaining notes are on the crystal's structure and ground state.", "The electrons with a U may settle in several states, and this is the lowest that a search found in this cell."]}, "run_times": {"this_property": ["r²SCAN+U single point with electric field gradients (36 atoms, 96 k-points, spin-polarised): 45 s on 16 vCPUs (AMD EPYC).", "r²SCAN+U single point (36 atoms, 96 k-points, spin-polarised): 56 s on 16 vCPUs (AMD EPYC).", "Together these used 27 vCPU-minutes."]}}